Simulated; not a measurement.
{"formula": "FePt6Cu2", "space_group": "P4_2/mnm", "property": "magnetocrystalline anisotropy and orbital moments", "method": {"name": "r²SCAN with spin–orbit coupling, in the projected form, by second variation, summed by tetrahedra, without the spins' canting", "program": "dft", "known_error": "On 20 ferromagnetic metals in our tests, given their measured structures and orders, it had the measured easy direction for 16 and the anisotropy constant within a factor of two for 10, but another order can reverse its sign. r²SCAN has no unique form for spins that can tilt. On 60 random magnets with small cells, in the DFT code but with smearing, older PAW data and coarser k-meshes, the spin–orbit part in its multicollinear form, which we trust less, differed from the projected form's by a median of 21%, and had the other sign for 6."}, "notes": ["With so heavy an element, second variation can be a third off a self-consistent result.", "The anisotropy is for 0 K, and includes the dipolar energy. We haven't tested the orbital moments against measurements.", "An element's sites are numbered as they come in the structure.", "The remaining notes are on the crystal's structure and ground state.", "r²SCAN puts the magnetic metals Cr, Fe and Co too low in energy beside many of their compounds, so one that has been made can seem unstable, most of all where that element is among its competing phases.", "r²SCAN can give a metal moments that are too large, or that the real one lacks, and can choose the wrong order."], "values": {"anisotropy_constant_MJ_per_m3": -1.51, "anisotropy_energy_meV_per_magnetic_atom": -1.2, "easy_plane_at_right_angles_to": "c", "direction_is_clear_of_the_k_point_error": true, "field_that_turns_it_out_of_the_plane_T": 8.7, "spin_magnetisation_T": 0.43, "orbital_moments_μB": {"spins along c": {"Fe": 0.08, "Pt1": 0.057, "Pt2": 0.046}, "spins along [110]": {"Fe": 0.066, "Pt1": 0.043, "Pt2": 0.045}}}, "structure": {"cell": {"a": 8.115, "c": 3.886}, "sites": [["Fe", "2a", 0, 0, 0], ["Pt", "4f", 0.348, 0.348, 0], ["Pt", "8i", 0.0055, 0.3252, 0], ["Cu", "4g", 0.3251, 0.6749, 0]], "relaxed_in": "r²SCAN", "starting_structure": "a calculated one from the Alexandria database"}, "ground_state": {"method": "r²SCAN", "program": "dft", "energy_above_hull_meV_per_atom": 12, "magnetic_order": "ferromagnetic"}, "notes_on_the_results": {"notes": ["Spin–orbit coupling is added to the collinear state by second variation. In r²SCAN the spin moments within atomic spheres are Fe 3.53, Pt1 0.24, Pt2 0.19, Cu 0.05 μB.", "The spins lie in the plane at right angles to c. Along c they cost 1.21 meV per magnetic atom more, so K = −1.51 MJ/m³, to within about 0.15 from the k-points and how they are summed.", "In meV per magnetic atom, the energy along [110] less that along c is made of −0.99 from spin–orbit coupling in second variation with smearing, −0.23 from removing the smearing and +0.02 from the dipolar fields between the atoms (without a sample's shape). Half the change in each element's spin–orbit energy is Fe +0.54, Pt −1.53, Cu −0.07. That splits what two elements cause together equally between them, and would add up to the first part if second order were exact.", "Orbital moments are means over a site's atoms, projected on orthogonalised (Löwdin) atomic orbitals, in second variation, and positive where parallel to the atom's spin.", "As a magnet it has no easy axis, and so no magnetic hardness.", "The dipolar part is summed over the spin density of the run without spin–orbit coupling. It leaves out each atom's field on itself, taking an atom to be all the points that lie nearest to it.", "In its projected form, r²SCAN sees the spin density only along the direction that is being tested, so a tilt of the spins away from that direction has no exchange field. Symmetry lets the spins cant when they lie along some of these directions. The projected form leaves out the energy of that canting, which can exceed the whole anisotropy, and reverse its sign.", "The finest k-mesh has 6,750 points. The directions' energies are summed on it by tetrahedra, which have no smearing but converge more slowly with the k-mesh. The density, the spin and orbital moments and the elements' shares have a Gaussian smearing of 0.1 eV. The PAW data and the cutoff, of 627 eV, are the defaults of the DFT code."]}, "run_times": {"this_property": ["r²SCAN single point (18 atoms, 250 k-points, spin-polarised): 83 s on 8 vCPUs (Intel Xeon).", "NumPy and SciPy, dipolar sum over the spin density: 17 s on 8 vCPUs (Intel Xeon).", "r²SCAN single point with force-theorem magnetic anisotropy, continued from the converged state, 2 runs (18 atoms, 250 k-points, spin-polarised): 18 min (2,000-point k-mesh for the non-self-consistent bands) and 41 min (6,750-point k-mesh for the non-self-consistent bands) on 8 vCPUs (Intel Xeon).", "Together these used 8.0 vCPU-hours."]}}